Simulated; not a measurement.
{"formula": "LiIn2CrF6", "space_group": "Fm-3m", "property": "relaxed structure and formation energy", "method": {"name": "r²SCAN+U (U = 1 eV on Cr)", "program": "dft", "known_error": "On oxides and halides with a U in our tests, it missed measured formation enthalpies by 0.03 eV per atom and volumes by 1% on average. Its competing phases and elements may have used any of our builds. Put on one zero, their energies agreed within 0.13 meV per atom in nine of ten, but about one magnetic run in fifty ended in another state."}, "notes": ["A learned potential took the relaxation's first steps, and DFT finished it. No distortion of lower symmetry was looked for, except any that an order of spins or orbitals brings, so the crystal may be unstable against one.", "The hull is built from a list of measured and predicted phases of these elements, in the same method. Most of those were relaxed by a learned potential and then loosely by DFT, which in a few left the potential's cell as it was.", "The energies of the metals with a U, and of O₂, F₂ and Cl₂, each have a shift that is fitted to measured formation enthalpies.", "In our tests on fluorides of Cr and Co, the method favoured the metal's higher valence by about 0.2 eV per metal atom, which bears on the energy above the hull.", "The formation energy is relative to bcc Li, tetragonal In, Cr's fitted energy and F₂'s fitted energy.", "Our list of phases has no other structure of this formula, so none was compared.", "In our tests on five chlorides and bromides, the gap in r²SCAN with a U was up to 1.5 eV too narrow. We have tested no fluoride, whose gap may be several eV too narrow.", "r²SCAN+U can choose the wrong magnetic order, or give one to a crystal that really has none."], "caution": "Some of these results are doubtful; see the notes after them.", "structure": {"cell": {"a": 8.195}, "sites": [["Li", "4a", 0, 0, 0], ["In", "8c", 0.25, 0.25, 0.25], ["Cr", "4b", 0.5, 0.5, 0.5], ["F", "24e", 0.2641, 0, 0]], "relaxed_in": "r²SCAN+U (U = 1 eV on Cr)", "before_relaxation": {"source": "a calculated one from the Alexandria database", "space_group": "Fm-3m", "cell": {"a": 8.338}, "sites": [["Li", "4a", 0, 0, 0], ["In", "8c", 0.25, 0.25, 0.25], ["Cr", "4b", 0.5, 0.5, 0.5], ["F", "24e", 0.2637, 0, 0]]}}, "values": {"formation_energy_eV_per_atom": -2.558, "energy_above_hull_meV_per_atom": 61, "band_gap_eV": 2.32, "gap_is_direct": true, "least_direct_gap_eV": 2.32, "density_g_per_cm3": 4.86, "volume_Å3_per_atom": 13.76, "magnetic_order": "ferromagnetic", "kind_of_order_is_decided_in_this_method": false, "net_moment_μB_per_formula_unit": 3.0, "dimensions_of_bonding": 3, "is_polar": false, "nearest_neighbours_Å": {"Cr–F": 1.93, "Li–F": 2.16, "In–F": 2.9}, "neighbours": {"Li": "6 F at 2.16 Å [LiF₆ octahedron]", "In": "12 F at 2.90 Å [InF₁₂ cuboctahedron]", "Cr": "6 F at 1.93 Å [CrF₆ octahedron]", "F": "1 Cr at 1.93 Å, 1 Li at 2.16 Å and 4 In at 2.90 Å"}, "shortest_distances_of_other_pairs_Å": {"Li–In": 3.55, "In–Cr": 3.55}, "lowest_mixture_of_other_formulas": [{"formula": "LiInF4", "space_group": "I4_1/a", "share_of_atoms": 0.4, "formation_energy_eV_per_atom": -2.967, "structure_is_from": "our own calculations"}, {"formula": "CrF3", "space_group": "R-3c", "share_of_atoms": 0.267, "formation_energy_eV_per_atom": -3.044, "structure_is_from": "the Materials Project"}, {"formula": "LiCrF4", "space_group": "P2_1/c", "share_of_atoms": 0.2, "formation_energy_eV_per_atom": -3.106, "structure_is_by_analogy": true}, {"formula": "In", "share_of_atoms": 0.133}], "energy_above_that_mixture_meV_per_atom": 61}, "notes_on_the_results": {"notes": ["Another state ties with parallel spins, which are shown by convention.", "The lowest orders that were compared lie within 1 meV per magnetic atom of each other, so in this method the crystal would order only below about 10 K, if at all, unless other pairs of spins couple more strongly.", "Through its 6 F, Li shares faces with 8 In, and corners with 6 Cr. Through its 12 F, In shares faces with 4 Li, 6 In and 4 Cr, and corners with 12 In. Through its 6 F, Cr shares faces with 8 In, and corners with 6 Li.", "The magnetic order is undecided, since the lowest states are too close to rank with confidence.", "The gap depends on the order: in r²SCAN+U and on the same k-points, another state, with opposed spins and no net moment, has a gap that is 0.15 eV wider.", "Occupations of the d shells' natural orbitals, out of 1 for each spin, with U = 1 eV on Cr: Cr, majority 0.98 × 3, 0.24 × 2 and minority 0.19 × 2, 0.09 × 3.", "The band gap is direct, at X. Both edges of the gap belong to the majority spin."]}, "run_times": {"relaxation_and_ground_state": ["The learned potential PET-OMat, first guess at the structure, which DFT may not use (10 atoms): 11 s on 4 vCPUs (Intel Xeon).", "r²SCAN+U single point, 4 runs (spin-polarised): from 5 s (10 atoms, 4×4×4 k-mesh, light settings) to 14 s (20 atoms, 32 k-points, light settings) on 4 vCPUs (Intel Xeon), summing to 36 s.", "r²SCAN+U relaxation (10 atoms, 4×4×4 k-mesh, spin-polarised, 6 steps): 10 s on 4 vCPUs (Intel Xeon).", "r²SCAN+U relaxation, 3 runs (spin-polarised, 2 steps): from 3 s (10 atoms, 432 k-points) to 9 s (20 atoms, 216 k-points) on 16 vCPUs, summing to 17 s.", "r²SCAN+U single point (10 atoms, 4×4×4 k-mesh, light settings): 3 s on 4 vCPUs (Intel Xeon).", "r²SCAN+U single point with band energies, 2 runs (10 atoms, 432 k-points, spin-polarised): 10 s (bands at 32 k-points) and 18 s (bands at 11 k-points) on 4 vCPUs (Intel Xeon).", "Together these used 10 vCPU-minutes."]}}